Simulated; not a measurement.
{"formula": "AlN", "space_group": "P6_3mc", "property": "Bader charges", "method": {"name": "r²SCAN, with Bader's analysis of the density", "program": "our DFT code", "known_error": "In our tests on over 100 crystals, our DFT code's and VASP's mean charges of an element differed by 0.01 e in the median, and by about 0.3 e at most, in perchlorates, where our DFT code's match a calculation with all the electrons."}, "notes": ["A Bader charge is not an oxidation state: in a salt it's usually smaller, and in an alloy it also counts how the atoms share the space.", "Our own script averages the atoms' charges, and gives any maximum of the density on a bond between two like atoms of a non-metal or metalloid to those atoms.", "The remaining notes are on the crystal's structure and ground state.", "A crystal with this formula and space group has been made, but this one began from another, predicted structure, and needn't have the same arrangement of atoms.", "The gap in r²SCAN is typically 20 to 30% too narrow, by our tests."], "values": {"mean_charges_e": {"Al": 2.48, "N": -2.48}, "mean_basin_volumes_Å3": {"Al": 3.8, "N": 17.1}}, "structure": {"cell": {"a": 3.097, "c": 10.034}, "sites": [["Al", "2a", 0, 0, 0], ["Al", "2b", "1/3", "2/3", 0.2489], ["N", "2a", 0, 0, 0.3105], ["N", "2b", "1/3", "2/3", 0.0605]], "relaxed_in": "r²SCAN", "starting_structure": "a calculated one from the Open Quantum Materials Database"}, "ground_state": {"method": "r²SCAN", "program": "our DFT code", "energy_above_hull_meV_per_atom": 13, "magnetic_order": "none"}, "notes_on_the_results": {"notes": ["The remaining notes are on the crystal's structure and ground state.", "The crystal lies 13 meV per atom above another structure of this formula, a measured one (COD 9008860) in space group P6_3mc too but with its atoms arranged differently."]}, "run_times": {"this_property": ["Our DFT code, r²SCAN single point with Bader charges (8 atoms, 576 k-points): 9 s on 4 vCPUs (AMD EPYC)."]}}